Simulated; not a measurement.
{"formula": "NaAgMgI4", "space_group": "Imma", "property": "orbital make-up of the electronic states", "method": {"name": "r²SCAN+rVV10, with Löwdin's projections of the states", "program": "our DFT code", "known_error": "In our tests on 61 crystals, our DFT code and VASP agreed within 0.05 eV on a centre and 1 point on a share nine times in ten, but another choice of orbitals often changes a share by 10 to 60% of itself, and typically moves a centre by 0.1 eV, or by 0.3 for an early metal's d and 0.7 for a metal's p."}, "notes": ["Our DFT code projects the states on free atoms' orbitals, made orthogonal by Löwdin's method, and our own script averages over energy, so counts and shares are approximate.", "A shell's centre is the mean energy of the middle 80% of its filled states, over all its element's atoms, and its marks are the means around their 10% and 90% points. Its count includes its share of the bonds, so a formally empty shell has one too.", "Energies are from the valence-band top, and states are counted down to −12 eV, or −17 for I 5p. A shell may have gaps between its marks, so its centre is a mean and needn't be a level. Weight in a distant band can pull a mark far out, and the centre too.", "The shares of the highest filled and the lowest empty state are means over any states that are degenerate with them. Those within 0.3 eV can differ, since a flatter band nearby can outweigh that state.", "These states are calculated without spin–orbit coupling, which would split I 5p.", "The remaining notes are on the crystal's structure and ground state.", "r²SCAN+rVV10 puts Cu's and Ag's filled d levels too high, so such a compound's gap is typically 1 to 2 eV too narrow, and can close.", "With spin–orbit coupling a gap in r²SCAN+rVV10 is usually too narrow, so it needn't be nearer the real one than the gap without."], "caution": "Some of these results are doubtful; see the notes after them.", "values": {"filled_shells": {"Ag 4d": {"electrons_per_atom": 9.9, "centre_eV": -2.53, "lower_mark_eV": -3.4, "upper_mark_eV": -0.8}, "I 5p": {"electrons_per_atom": 5.6, "centre_eV": -1.72, "lower_mark_eV": -3.4, "upper_mark_eV": -0.4}}, "shares_within_0.3_eV_of_the_valence_band_top_percent": {"I 5p": 83, "Ag 4d": 16, "the rest": 1}, "shares_within_0.3_eV_of_the_conduction_band_bottom_percent": {"I 5p": 8, "the rest": 92}, "shares_of_the_highest_filled_state_percent": {"I 5p": 81, "Ag 4d": 18, "the rest": 1}, "shares_of_the_lowest_empty_state_percent": {"I 5p": 4, "the rest": 96}}, "structure": {"cell": {"a": 8.675, "b": 8.828, "c": 12.51}, "sites": [["Na", "4c", 0.25, 0.25, 0.25], ["Ag", "4e", 0, 0.25, 0.6377], ["Mg", "4a", 0, 0, 0], ["I", "8h", 0, 0.0054, 0.2295], ["I", "8i", 0.2346, 0.25, 0.9984]], "relaxed_in": "r²SCAN+rVV10", "starting_structure": "a calculated one from the Alexandria database"}, "ground_state": {"method": "r²SCAN+rVV10", "program": "our DFT code", "energy_above_hull_meV_per_atom": 39, "magnetic_order": "none"}, "notes_on_the_results": {"notes": ["The rest of the states lies in shells that aren't named, such as most elements' outer s, or in no orbital, as between the atoms. At the conduction-band bottom it is so large that the named shells are a poor description. Most metals' empty p shells aren't projected on, so their neighbours' counts and shares take in part of that weight."]}, "run_times": {"this_property": ["Our DFT code, r²SCAN+rVV10 single point with density of states (14 atoms, 4×4×4 k-mesh, 9×9×9 k-mesh for the density of states): 71 s on 16 vCPUs (Intel Xeon)."]}}